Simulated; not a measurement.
{"formula": "LaCo3Ge2", "space_group": "P6_3/mmc", "property": "Bader charges", "method": {"name": "r²SCAN, with Bader's analysis of the density", "program": "our DFT code", "known_error": "In our tests on over 100 crystals, our DFT code's and VASP's mean charges of an element differed by 0.01 e in the median, and by about 0.3 e at most, in perchlorates, where our DFT code's match a calculation with all the electrons."}, "notes": ["Sites are numbered by element in the order of the structure's list, and are given only where an element's atoms differ by 0.05 e or more.", "A Bader charge is not an oxidation state: in a salt it's usually smaller, and in an alloy it also counts how the atoms share the space.", "Our own script averages the atoms' charges, and gives any maximum of the density on a bond between two like atoms of a non-metal or metalloid to those atoms.", "Electrons between the atoms, as in an electride, count as an atom's unless the density has a maximum there.", "The remaining notes are on the crystal's structure and ground state.", "r²SCAN puts the magnetic metals Cr, Fe and Co too low in energy beside many of their compounds, so one that has been made can seem unstable, most of all where that element is among its competing phases.", "r²SCAN can give a metal moments that are too large, or that the real one lacks, and can choose the wrong order."], "caution": "The crystal's structure or ground state is in some doubt; see the notes after the results.", "values": {"mean_charges_e": {"La": 1.45, "Co": -0.07, "Ge": -0.62}, "charges_of_unlike_sites_e": {"Co1": 0.24, "Co2": -0.23}, "mean_basin_volumes_Å3": {"La": 22.7, "Co": 12.9, "Ge": 19.1}}, "structure": {"cell": {"a": 4.039, "c": 14.107}, "sites": [["La", "2b", 0, 0, 0.25], ["Co", "2a", 0, 0, 0], ["Co", "4f", "1/3", "2/3", 0.0603], ["Ge", "4f", "1/3", "2/3", 0.6074]], "relaxed_in": "r²SCAN", "starting_structure": "a calculated one from the Alexandria database"}, "ground_state": {"method": "r²SCAN", "program": "our DFT code", "energy_above_hull_meV_per_atom": 65, "magnetic_order": "antiferromagnetic", "kind_of_order_is_decided_in_this_method": false}, "notes_on_the_results": {"notes": ["The remaining notes are on the crystal's structure and ground state.", "The magnetic order is undecided, since the lowest states are too close to rank with confidence."]}, "run_times": {"this_property": ["Our DFT code, r²SCAN single point with Bader charges (12 atoms, 576 k-points, spin-polarised): 61 s on 16 vCPUs (Intel Xeon)."]}}